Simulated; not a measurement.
{"film": "organosilicate glass (SiCOH) with two methyl groups to three Si", "guest": "Ti", "charge": "+1", "method": "Plane-wave PAW DFT in our DFT code, at Γ, in fixed periodic cells with one added atom of the guest. Many starts were proposed by a learned potential, and r²SCAN found every structure here, with a cutoff of 330 eV, coarse grids and a held total spin. Energies are single points at those structures, with a free spin and the program's search for lower electronic states, in r²SCAN, r²SCAN+rVV10 and PBEsol at 570 eV, and in HSE06 and DD-PBE0 at 510 eV. (The cutoffs are smooth, and the program's warnings quote their upper ends, 10% higher.) Another method may prefer another site, spin or path than r²SCAN's. DD-PBE0 is PBE0 with 1/ε∞ of exact exchange, here 0.48. A full shell with a wide gap was tested for a magnetic state only in r²SCAN. There is no spin–orbit coupling, and no thermal or zero-point term. A cell's highest filled and lowest empty Kohn–Sham levels are given where they lie at the guest, shifted for its images, which can put them outside the gap.", "cells": "The film is modelled by 5 periodic cells, with no surface, which were chosen from 12 for a low energy and a wide gap. Each was built from chosen groups, with no dangling bond, by Wooten, Winer and Weaire's bond switching on our own rough springs, at a chosen 1.45 g/cm³, so its chemistry is assumed, and a deposited film has more defects. The learned potential PET-MAD-S 1.6 then relaxed each, with or without a brief anneal, and kept whichever of 50 or more local disturbances lowered it, and r²SCAN+rVV10 relaxed it to zero stress. This record uses 4 of them.", "check_against_measurements": "This film and charge haven't been checked. In the method's main check, which it missed, singly charged ions' barriers in SiO₂ and As₂Se₃ were about a quarter too low. Six looser comparisons were from 56% too low to 31% too high, and four disputed or doubtful measurements were missed by factors of 2 to 9.", "known_errors": "Cells' barriers scatter by a median 21% of their mean. A missed chain leaves a barrier too high, and a missed site too low. Searched twice as hard from another seed, 11 barriers under 2.8 eV moved by a mean of 7% (37% at worst). Higher ones are usually too high: 11 moved by a mean of 12% (39% at worst), mostly downwards. The RPA, at r²SCAN's structures, differed from 113 full shells' barriers by a mean of 4%, and VASP's r²SCAN from 14 barriers by 1%. In cells four times as large, 9 barriers at charge +1 moved by a mean of 1.4%, and 3 other saddles weren't found again. Real films have rarer and deeper traps, and other defects, than a few small cells do.", "film_alone": {"atoms_in_a_cell": {"Si": 27, "C": 18, "O": 45, "H": 54}, "density_g_per_cm3": 1.6, "r²SCAN_permittivity_at_Γ_as_a_median_of_three_cells": {"static": 3.08, "optical": 2.09}, "gap_at_Γ_eV": {"r²SCAN": 6.3, "r²SCAN+rVV10": 6.16, "PBEsol": 5.66, "HSE06": 7.13, "DD-PBE0": 9.95}}, "definitions": "A cell's barrier is the highest top on the lowest chain of hops found that takes the guest from its lowest site to a site at least 10 Å away, and counts from the lowest site. The search, in r²SCAN, pulled the guest from the low sites in many directions, ran elastic bands between some of them, converged the saddles that mattered, and relaxed to both sides of each. The other methods were run only at the first site and r²SCAN's one or two highest tops, so they can miss their own highest. It's that atom's own barrier, with no field and no other defect. The charge is the whole cell's, and the barrier has no correction for its images. The film's strain energy is that of its atoms as they stand, with the guest taken away, over the untouched film. Its lasting change compares the last site with the first, each emptied and relaxed. Two of the film's atoms count as bonded up to 0.33 Å over their covalent radii's sum, unless both are Si, Ge, B or P and they share two or more N, O or C neighbours. A bond is listed as broken or made only if their distance also changes by over 0.5 Å, and a metal's contacts with metals, Si or Ge aren't listed.", "this_charge's_mean_energy_over_the_stablest_at_mid-gap_eV": {"r²SCAN": 0.0, "HSE06": 0.0}, "mean_barrier_eV": {"r²SCAN": 2.5, "r²SCAN+rVV10": 2.47, "PBEsol": 2.45, "HSE06": 2.56, "DD-PBE0": 2.69}, "methods_spread_percent_of_r²SCAN's": 10, "methods_agree_on_the_cells'_order": false, "rates": {"about": "log₁₀ of the rate a second of such a move, from each method's mean barrier, with an assumed prefactor of 10¹³ a second, no field, and the film and the charge unchanged. An error of 0.2 eV is 1.5 powers of ten at 400 °C.", "100 °C": {"r²SCAN": -20.8, "r²SCAN+rVV10": -20.4, "PBEsol": -20.1, "HSE06": -21.6, "DD-PBE0": -23.3, "r²SCAN's_slowest_and_fastest_cells": [-35.4, -9.6]}, "400 °C": {"r²SCAN": -5.7, "r²SCAN+rVV10": -5.5, "PBEsol": -5.3, "HSE06": -6.2, "DD-PBE0": -7.1, "r²SCAN's_slowest_and_fastest_cells": [-13.8, 0.4]}}, "by_cell": {"cell 1": {"search": "407 pulls (9 of them drawing together atoms of the film that had lost a bond) and 20 bands met 278 sites and 42 converged saddles, in 23,549 force calls, of which the last 4,885 gained little or nothing.", "barrier_eV": {"r²SCAN": 1.68, "r²SCAN+rVV10": 1.67, "PBEsol": 1.64, "HSE06": 1.62, "DD-PBE0": 1.73}, "r²SCAN": {"lowest_site": {"film's_bonds_changed": {"broken": {"C–H": 1}}, "neighbours_Å": "H 1.72, C 2.07, O 2.15, O 2.20, O 2.35, O 2.42", "guest's_Bader_charge_e": 1.77, "cell's_moment_μB": 1.0, "guest's_Hirshfeld_moment_μB": 0.93, "highest_filled_level": {"over_the_film's_valence_edge_eV": 2.38, "share_on_the_guest": 0.82}, "lowest_empty_level": {"over_the_film's_valence_edge_eV": 3.84, "share_on_the_guest": 0.76}, "film's_strain_energy_eV": 5.91, "atoms_within_3.6_Å_of_the_guest_xyz": "H 1.29 1.12 -0.10; C -0.68 1.16 -1.58; O -1.05 0.52 1.81; O 0.58 -1.92 -0.91; O 1.24 -0.29 1.97; O -1.71 -1.71 0.03; H 0.02 0.86 -2.39; H -1.66 0.72 -1.82; Si 0.09 0.27 3.01; Si -0.70 -2.92 -0.49; H 2.82 -0.01 -1.56; Si -2.70 0.72 2.01; Si -0.78 2.98 -1.58; Si 2.02 -2.31 -1.72"}, "highest_top": {"distance_from_the_lowest_site_Å": 7.0, "film's_bonds_changed_since_then": {"made": {"C–H": 1}}, "neighbours_Å": "O 2.17, O 2.21, O 2.23, O 2.25, O 2.71", "guest's_Bader_charge_e": 1.06, "cell's_moment_μB": 3.0, "guest's_Hirshfeld_moment_μB": 2.31, "highest_filled_level": {"over_the_film's_valence_edge_eV": 3.96, "share_on_the_guest": 0.78}, "film's_strain_energy_eV": 0.93}, "hops": [{"top_eV": 1.47, "top_is": "the highest point of a pull or a band, as no saddle converged", "neighbours_at_the_top_Å": "H 1.89, H 2.04, O 2.21, O 2.26, O 2.39, O 2.44", "next_site_eV": 0.05, "neighbours_there_Å": "H 1.72, C 2.06, O 2.11, O 2.19, O 2.28, O 2.56", "guest_moves_Å": 0.5, "film's_largest_move_Å": 1.0}, {"top_eV": 1.62, "top_is": "the highest point of a pull or a band, as no saddle converged", "neighbours_at_the_top_Å": "H 1.68, O 2.05, C 2.07, O 2.31, O 2.41, O 2.79", "next_site_eV": 0.26, "neighbours_there_Å": "H 1.68, C 2.10, O 2.15, O 2.20, O 2.50, O 2.70", "guest_moves_Å": 2.4, "film's_largest_move_Å": 1.7, "lesser_sites_passed": 3}, {"top_eV": 1.48, "neighbours_at_the_top_Å": "H 1.77, O 2.23, O 2.24, O 2.50, O 2.53", "next_site_eV": 0.52, "neighbours_there_Å": "O 2.20, H 2.24, H 2.28, O 2.31, O 2.32, O 2.41", "guest_moves_Å": 0.8, "film's_largest_move_Å": 1.8, "lesser_sites_passed": 1}, {"top_eV": 1.17, "neighbours_at_the_top_Å": "O 2.20, O 2.28, O 2.38, H 2.42", "next_site_eV": 0.9, "neighbours_there_Å": "O 2.17, O 2.18, O 2.22, O 2.29", "guest_moves_Å": 3.7, "film's_largest_move_Å": 2.9, "lesser_sites_passed": 10}, {"top_eV": 1.68, "neighbours_at_the_top_Å": "O 2.17, O 2.21, O 2.23, O 2.25, O 2.71", "next_site_eV": 1.31, "neighbours_there_Å": "O 2.13, O 2.16, O 2.17, O 2.20", "guest_moves_Å": 3.0, "film's_largest_move_Å": 2.3, "lesser_sites_passed": 2}, {"top_eV": 1.37, "top_is": "the highest point of a pull or a band, as no saddle converged", "neighbours_at_the_top_Å": "H 2.01, O 2.22, O 2.23, H 2.29, O 2.62", "next_site_eV": 1.26, "neighbours_there_Å": "H 2.12, O 2.15, H 2.16, O 2.24", "guest_moves_Å": 3.6, "film's_largest_move_Å": 1.8, "lesser_sites_passed": 6}], "film's_bonds_changed_at_the_end": {"made": {"C–H": 1}}, "lasting_change_in_the_film_eV": 0.0}}, "cell 2": {"search": "8 paths that a learned potential proposed, 406 pulls (24 of them drawing together atoms of the film that had lost a bond) and 17 bands met 223 sites and 42 converged saddles, in 19,502 force calls, of which the last 4,173 gained little or nothing.", "barrier_eV": {"r²SCAN+rVV10": 2.56, "PBEsol": 2.35, "HSE06": 2.62, "DD-PBE0": 2.69}, "r²SCAN": {"lowest_site": {"film's_bonds_changed": {"broken": {"Si–O": 1, "C–H": 1}, "made": {"Si–H": 1}}, "neighbours_Å": "O 1.81, C 2.09, O 2.13, O 2.14", "guest's_Bader_charge_e": 1.87, "cell's_moment_μB": 1.0, "guest's_Hirshfeld_moment_μB": 0.94, "highest_filled_level": {"over_the_film's_valence_edge_eV": 1.59, "share_on_the_guest": 0.86}, "lowest_empty_level": {"over_the_film's_valence_edge_eV": 3.34, "share_on_the_guest": 0.81}, "film's_strain_energy_eV": 7.6, "atoms_within_3.6_Å_of_the_guest_xyz": "O 1.08 1.45 -0.12; C 0.77 -1.91 0.35; O -2.09 -0.04 -0.37; O -0.42 0.15 -2.09; H -0.05 -2.38 0.92; H 0.98 -2.51 -0.53; Si -2.05 0.48 -1.96; O 1.80 -0.21 2.24; Si 2.22 -1.58 1.41; Si 2.13 2.04 -1.23; Si 0.73 0.39 -3.28; O 1.99 1.06 -2.54; O -2.66 -0.91 1.99; Si -3.33 -0.78 0.53"}, "highest_top": {"distance_from_the_lowest_site_Å": 4.0, "film's_bonds_changed_since_then": {"broken": {"Si–O": 1, "Si–H": 1}, "made": {"Si–O": 1}}, "neighbours_Å": "H 1.72, O 1.77, C 2.20, H 2.22, H 2.25, H 2.40", "guest's_Bader_charge_e": 1.77, "cell's_moment_μB": 1.0, "guest's_Hirshfeld_moment_μB": 0.85, "highest_filled_level": {"over_the_film's_valence_edge_eV": 1.73, "share_on_the_guest": 0.72}, "lowest_empty_level": {"over_the_film's_valence_edge_eV": 3.4, "share_on_the_guest": 0.73}, "film's_strain_energy_eV": 9.6, "atoms_within_3.6_Å_of_the_guest_xyz": "H 1.45 -0.81 -0.44; O 0.38 1.73 -0.15; C -0.88 -0.39 -1.98; H -1.93 -0.67 0.86; H -1.92 1.12 0.35; H -0.10 0.57 2.33; H 1.37 -0.47 2.10; C -2.49 0.27 0.74; H -0.83 -1.47 -2.07; C 0.49 -0.26 2.73; H -1.88 0.02 -2.13; Si 0.41 0.40 -2.84; H -0.13 -1.16 2.82; H -2.82 0.52 1.74; Si 1.00 3.23 -0.04"}, "hops": [{"top_eV": 1.5, "neighbours_at_the_top_Å": "C 2.03, O 2.03, O 2.12, O 2.15, O 2.29", "next_site_eV": 0.6, "neighbours_there_Å": "O 1.84, C 2.13, O 2.19, O 2.24, O 2.27", "guest_moves_Å": 1.0, "film's_largest_move_Å": 1.9, "lesser_sites_passed": 1}, {"top_eV": 2.45, "neighbours_at_the_top_Å": "O 1.77, C 2.02, H 2.09, H 2.29", "next_site_eV": 1.81, "neighbours_there_Å": "O 1.77, H 1.95, C 2.11, H 2.15, H 2.25, H 2.28, H 2.45", "guest_moves_Å": 3.2, "film's_largest_move_Å": 2.0}, {"neighbours_at_the_top_Å": "H 1.72, O 1.77, C 2.20, H 2.22, H 2.25, H 2.40", "next_site_eV": 1.17, "neighbours_there_Å": "H 1.71, C 2.07, H 2.14, O 2.18, O 2.20", "guest_moves_Å": 1.4, "film's_largest_move_Å": 2.8, "lesser_sites_passed": 1}, {"top_eV": 2.49, "neighbours_at_the_top_Å": "H 1.75, H 2.09, H 2.18, O 2.23, O 2.23", "next_site_eV": 1.66, "neighbours_there_Å": "H 1.98, H 2.12, H 2.19, O 2.26, O 2.30", "guest_moves_Å": 0.2, "film's_largest_move_Å": 2.5}, {"top_eV": 1.83, "top_is": "the highest point of a pull or a band, as no saddle converged", "neighbours_at_the_top_Å": "H 2.13, O 2.31, O 2.45, O 2.83", "next_site_eV": 1.18, "neighbours_there_Å": "H 2.10, O 2.15, H 2.16, H 2.24, O 2.25, H 2.27", "guest_moves_Å": 3.2, "film's_largest_move_Å": 1.5, "lesser_sites_passed": 2}, {"top_eV": 1.75, "top_is": "the highest point of a pull or a band, as no saddle converged", "neighbours_at_the_top_Å": "H 2.15, O 2.20, O 2.42", "next_site_eV": 1.34, "neighbours_there_Å": "H 2.21, O 2.22, H 2.24, H 2.26, O 2.30, H 2.42", "guest_moves_Å": 6.0, "film's_largest_move_Å": 1.7, "lesser_sites_passed": 3}], "film's_bonds_changed_at_the_end": {"broken": {"Si–H": 1}, "made": {"Si–O": 1, "C–H": 1}}, "lasting_change_in_the_film_eV": -2.94}}, "cell 3": {"search": "6 paths that a learned potential proposed, 560 pulls (45 of them drawing together atoms of the film that had lost a bond) and 24 bands met 378 sites and 33 converged saddles, in 34,597 force calls, of which the last 14,815 gained little or nothing.", "barrier_eV": {"r²SCAN": 3.58, "r²SCAN+rVV10": 3.54, "PBEsol": 3.32, "HSE06": 3.83, "DD-PBE0": 4.26}, "r²SCAN": {"lowest_site": {"film's_bonds_changed": {"broken": {"Si–O": 1, "C–H": 1}, "made": {"Si–H": 1}}, "neighbours_Å": "O 1.78, O 2.10, O 2.12, H 2.16, C 2.16", "guest's_Bader_charge_e": 1.88, "cell's_moment_μB": 1.0, "guest's_Hirshfeld_moment_μB": 0.89, "highest_filled_level": {"over_the_film's_valence_edge_eV": 1.71, "share_on_the_guest": 0.8}, "lowest_empty_level": {"over_the_film's_valence_edge_eV": 3.38, "share_on_the_guest": 0.77}, "film's_strain_energy_eV": 7.53, "atoms_within_3.6_Å_of_the_guest_xyz": "O -1.37 0.96 -0.61; O 0.90 -0.74 -1.74; O 1.73 1.15 0.45; H -0.41 -0.38 2.08; C -0.23 -2.14 0.18; C 0.13 0.47 2.57; H 0.36 -2.54 1.00; H -1.27 -2.46 0.30; Si 0.48 -2.39 -1.46; H -0.48 1.37 2.50; Si 1.90 0.77 2.07; O 1.99 1.59 -2.08; Si -2.27 1.50 -1.88; Si 2.41 2.23 -0.65; Si 1.82 0.16 -2.83; O 2.73 -0.59 2.12"}, "highest_top": {"distance_from_the_lowest_site_Å": 2.6, "film's_bonds_changed_since_then": {"broken": {"Si–O": 1}, "made": {"Si–O": 1}}, "neighbours_Å": "O 1.81, C 2.08, O 2.24, O 2.38, O 2.52", "guest's_Bader_charge_e": 1.83, "cell's_moment_μB": 1.0, "guest's_Hirshfeld_moment_μB": 1.01, "lowest_empty_level": {"over_the_film's_valence_edge_eV": 3.21, "share_on_the_guest": 0.68}, "film's_strain_energy_eV": 10.14, "atoms_within_3.6_Å_of_the_guest_xyz": "O -0.15 0.49 -1.74; C -1.50 -1.41 0.26; O 0.15 0.58 2.16; O -0.13 2.33 0.46; H -1.45 -1.55 1.35; O 1.68 -1.22 1.43; H -1.20 -2.32 -0.27; Si -0.43 2.15 2.07; Si 1.39 -0.32 2.77; Si -0.04 1.69 -2.85; H -2.86 -1.71 0.45; O -3.20 0.90 -0.69; Si -3.31 -0.75 -0.69"}, "hops": [{"top_eV": 2.75, "neighbours_at_the_top_Å": "C 1.91, O 2.10, O 2.15, H 2.18, O 2.18", "next_site_eV": 0.22, "neighbours_there_Å": "O 1.81, C 2.08, O 2.25, O 2.27, O 2.47", "guest_moves_Å": 2.7, "film's_largest_move_Å": 4.0, "lesser_sites_passed": 1}, {"top_eV": 3.58, "neighbours_at_the_top_Å": "O 1.81, C 2.08, O 2.24, O 2.38, O 2.52", "next_site_eV": 1.1, "neighbours_there_Å": "O 2.11, O 2.17, O 2.24", "guest_moves_Å": 0.5, "film's_largest_move_Å": 1.9, "lesser_sites_passed": 5}, {"top_eV": 1.66, "top_is": "the highest point of a pull or a band, as no saddle converged", "neighbours_at_the_top_Å": "O 2.17, O 2.33, O 2.35, Si 3.10", "next_site_eV": 0.84, "neighbours_there_Å": "O 2.17, O 2.20, O 2.27, O 2.42", "guest_moves_Å": 2.1, "film's_largest_move_Å": 1.2, "lesser_sites_passed": 1}, {"top_eV": 2.13, "top_is": "the highest point of a pull or a band, as no saddle converged", "neighbours_at_the_top_Å": "O 2.10, O 2.15, O 2.17, O 2.55", "next_site_eV": 1.18, "neighbours_there_Å": "O 2.27, O 2.36, O 2.36", "guest_moves_Å": 2.5, "film's_largest_move_Å": 1.7, "lesser_sites_passed": 1}, {"top_eV": 2.18, "top_is": "the highest point of a pull or a band, as no saddle converged", "neighbours_at_the_top_Å": "O 2.24, O 2.57", "next_site_eV": 1.7, "neighbours_there_Å": "H 2.03, H 2.11, O 2.18, O 2.19", "guest_moves_Å": 3.8, "film's_largest_move_Å": 1.7, "lesser_sites_passed": 1}, {"top_eV": 2.29, "top_is": "the highest point of a pull or a band, as no saddle converged", "next_site_eV": 2.15, "neighbours_there_Å": "H 2.11, H 2.18, H 2.23, O 2.31, H 2.33, O 2.56", "guest_moves_Å": 2.3, "film's_largest_move_Å": 1.0}], "film's_bonds_changed_at_the_end": {"broken": {"Si–H": 1}, "made": {"Si–O": 1, "C–H": 1}}, "lasting_change_in_the_film_eV": -2.77}}, "cell 4": {"search": "7 paths that a learned potential proposed, 250 pulls (11 of them drawing together atoms of the film that had lost a bond) and 12 bands met 229 sites and 32 converged saddles, in 15,784 force calls, of which the last 4,054 gained little or nothing.", "barrier_eV": {"r²SCAN": 2.16, "r²SCAN+rVV10": 2.12, "PBEsol": 2.5, "HSE06": 2.17, "DD-PBE0": 2.07}, "r²SCAN": {"lowest_site": {"film's_bonds_changed": {"broken": {"Si–O": 1}}, "neighbours_Å": "O 1.77, O 2.16, O 2.17, O 2.18, Si 2.56", "guest's_Bader_charge_e": 1.7, "cell's_moment_μB": 1.0, "guest's_Hirshfeld_moment_μB": 0.88, "highest_filled_level": {"over_the_film's_valence_edge_eV": 1.86, "share_on_the_guest": 0.82}, "lowest_empty_level": {"over_the_film's_valence_edge_eV": 3.47, "share_on_the_guest": 0.75}, "film's_strain_energy_eV": 6.58, "atoms_within_3.6_Å_of_the_guest_xyz": "O -0.40 1.53 0.78; O -1.87 -0.72 -0.80; O 1.98 0.14 -0.86; O 0.33 -1.55 -1.51; Si 0.00 -0.81 2.43; Si 1.91 -1.18 -1.86; Si -1.27 -1.89 -1.85; H 2.64 -0.92 1.67; O 1.57 2.69 -1.03; Si 2.77 1.64 -0.88; Si -0.67 2.92 1.59; Si -3.38 -0.43 -0.09; H -1.68 2.66 -1.45; O -1.58 -1.00 2.93; O 0.58 0.30 3.50; O -3.36 1.08 0.46"}, "highest_top": {"distance_from_the_lowest_site_Å": 0.4, "film's_bonds_changed_since_then": {"made": {"Si–O": 1}}, "neighbours_Å": "O 2.25, O 2.26, O 2.26, O 2.27, O 2.34, Si 2.50, O 2.85", "guest's_Bader_charge_e": 1.4, "cell's_moment_μB": 1.0, "guest's_Hirshfeld_moment_μB": 1.08, "highest_filled_level": {"over_the_film's_valence_edge_eV": 2.51, "share_on_the_guest": 0.41}, "lowest_empty_level": {"over_the_film's_valence_edge_eV": 3.97, "share_on_the_guest": 0.71}, "film's_strain_energy_eV": 3.21}, "hops": [{"top_eV": 2.16, "neighbours_at_the_top_Å": "O 2.25, O 2.26, O 2.26, O 2.27, O 2.34, Si 2.50, O 2.85", "next_site_eV": 0.99, "neighbours_there_Å": "O 2.23, O 2.24, O 2.26, O 2.31, O 2.47", "guest_moves_Å": 1.0, "film's_largest_move_Å": 1.8, "lesser_sites_passed": 2}, {"top_eV": 1.41, "top_is": "the highest point of a pull or a band, as no saddle converged", "neighbours_at_the_top_Å": "H 1.92, O 2.21, O 2.26, O 2.36", "next_site_eV": 1.08, "neighbours_there_Å": "H 2.16, O 2.23, O 2.25, O 2.27", "guest_moves_Å": 1.2, "film's_largest_move_Å": 1.6, "lesser_sites_passed": 1}, {"top_eV": 1.29, "neighbours_at_the_top_Å": "H 2.06, O 2.24, O 2.26, O 2.69", "next_site_eV": 1.08, "neighbours_there_Å": "O 2.26, O 2.29, O 2.32, O 2.43", "guest_moves_Å": 1.5, "film's_largest_move_Å": 1.2}, {"top_eV": 2.1, "neighbours_at_the_top_Å": "H 1.99, H 2.05, H 2.08, O 2.18", "next_site_eV": 1.41, "neighbours_there_Å": "H 2.04, O 2.11, H 2.15, O 2.29, H 2.31", "guest_moves_Å": 5.2, "film's_largest_move_Å": 1.3, "lesser_sites_passed": 3}, {"top_eV": 1.56, "top_is": "the highest point of a pull or a band, as no saddle converged", "neighbours_at_the_top_Å": "H 2.10, O 2.16, O 2.35, O 2.42", "next_site_eV": 1.06, "neighbours_there_Å": "O 2.28, O 2.30, O 2.35, O 2.35", "guest_moves_Å": 2.4, "film's_largest_move_Å": 1.6, "lesser_sites_passed": 1}, {"top_eV": 1.52, "neighbours_at_the_top_Å": "H 2.21, O 2.40, O 2.69, O 2.81", "next_site_eV": 1.16, "neighbours_there_Å": "O 2.31, O 2.31, O 2.32", "guest_moves_Å": 3.0, "film's_largest_move_Å": 2.0}], "film's_bonds_changed_at_the_end": {"made": {"Si–O": 1}}, "lasting_change_in_the_film_eV": -0.14}}}, "doubts": ["Some of these results are doubtful; see the notes after them."], "notes_on_the_results": {"doubts": ["At the highest top in cell 1, the state in r²SCAN, r²SCAN+rVV10, PBEsol, HSE06 and DD-PBE0 has a moment of about 3 μB, but the structure was found with 1.", "In cell 1 the single points put the barrier far from the search's own, so an electronic state probably differs.", "In cell 2 the guest leaves the film damaged, so a lower way probably exists, which may be a collective one.", "In the single step over the highest top in cell 2, one of the film's atoms moves 2.3 Å, and the guest only 0.3 Å. That may be what frees the guest, or a lower chain may avoid it.", "In the single step over the highest top in cell 3, one of the film's atoms moves 2.5 Å, and the guest only 0.4 Å. That may be what frees the guest, or a lower chain may avoid it.", "In cell 4 the single points put the barrier far from the search's own, so an electronic state probably differs.", "In the single step over the highest top in cell 4, one of the film's atoms moves 2.1 Å, and the guest only 0.4 Å. That may be what frees the guest, or a lower chain may avoid it."]}, "run_times": ["further relaxations at one charge, in r²SCAN at the searches' cutoff, in our DFT code, 4 runs (145 atoms): 171 to 204 s each on one H100.", "a stretch of the search for hops, in r²SCAN at the searches' cutoff, in our DFT code, 11 runs (145 atoms): 194 to 4,267 s each on one H100.", "searches for saddles and their ends with a learned potential, and not DFT, 8 runs (145 atoms): 673 to 937 s each on one shared H100.", "single points in r²SCAN, with the search for lower states, in our DFT code, 16 runs (144 to 145 atoms): 63 to 1,187 s each on 8 vCPUs (AMD EPYC 9755).", "single points in r²SCAN, then r²SCAN+rVV10, then PBEsol, with the search for lower states, in our DFT code, 11 runs (145 atoms): 198 to 579 s each on 8 vCPUs (AMD EPYC 9755).", "single points in HSE06, then DD-PBE0, with the search for lower states, in our DFT code, 11 runs (145 atoms): 30 to 63 s each on one H100.", "relaxations of the film with the guest taken out, in r²SCAN at the searches' cutoff, in our DFT code, 4 runs (144 atoms): 215 to 575 s each on 4 vCPUs (AMD EPYC 9755).", "saddles from proposed paths, in r²SCAN at the searches' cutoff, in our DFT code, 3 runs (145 atoms): 508 to 743 s each on one H100.", "bands that could complete a lower chain, in r²SCAN at the searches' cutoff, in our DFT code (145 atoms): 166 s on one H100."]}